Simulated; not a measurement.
{"formula": "Na2AgRuF8", "space_group": "Cmmm", "property": "effective masses", "method": {"name": "r²SCAN without spin–orbit coupling or phonons, as the bare bands' conductivity masses, averaged over each edge's carriers at 300 K", "program": "The DFT code and BoltzTraP2 26.3.1", "known_error": "We have no test on magnets, whose masses depend strongly on the functional."}, "notes": ["A carrier's mass is the harmonic mean over directions.", "The distance to the next band is the least at one k-point, among the states within 0.1 eV of the edge.", "The moments are held in their order, which a real crystal may have lost at 300 K. Another order, even of nearly the same energy, can halve or double a heavy mass.", "Values are capped at 50 mₑ. A heavier mass is only rough, and the interpolation's noise can make it far too light.", "The remaining notes are on the crystal's structure and ground state.", "r²SCAN can choose the wrong magnetic order, or give one to a crystal that really has none."], "caution": "Some of these results are doubtful; see the notes after them.", "values": {"electron_mass_mₑ": 1.5, "electron_masses_by_direction_mₑ": {"along c": 0.51, "along a": 32, "along b": "over 50"}, "electron_density_of_states_mass_mₑ": 4.3, "effective_density_of_conduction_states_at_300_K_per_cm3": 2.3e+20, "distance_to_the_next_conduction_band_of_its_spin_eV": 0.22, "hole_mass_mₑ": 1.1, "hole_masses_by_direction_mₑ": {"along c": 0.38, "along a": "over 50", "along b": "over 50"}, "hole_density_of_states_mass_mₑ": 7.2, "effective_density_of_valence_states_at_300_K_per_cm3": 4.8e+20, "distance_to_the_next_valence_band_of_its_spin_eV": 0.52}, "structure": {"cell": {"a": 6.838, "b": 7.078, "c": 7.069}, "sites": [["Na", "4k", 0, 0, 0.2427], ["Ag", "2b", 0.5, 0, 0], ["Ru", "2c", 0.5, 0, 0.5], ["F", "4g", 0.2037, 0, 0], ["F", "4h", 0.2243, 0, 0.5], ["F", "8n", 0, 0.318, 0.2987]], "relaxed_in": "r²SCAN", "starting_structure": "a calculated one from the Alexandria database"}, "ground_state": {"method": "r²SCAN", "program": "dft", "energy_above_hull_meV_per_atom": 14, "magnetic_order": "antiferromagnetic"}, "notes_on_the_results": {"notes": ["Electrons: 0.51 mₑ along c, 32.5 along a and 55 along b, with a harmonic mean of 1.50. Their density-of-states mass, with all bands and valleys, is 4.33 mₑ. At the edge's own wavevector, the next band of its spin lies 0.32 eV higher. Among the states within 0.1 eV of the edge, that vertical distance falls to about 0.22 eV.", "Holes: 0.38 mₑ along c, 1400 along a and 1600 along b, with a harmonic mean of 1.13. Their density-of-states mass, with all bands and valleys, is 7.20 mₑ. At the edge's own wavevector, the next band of its spin lies 0.73 eV lower. Among the states within 0.1 eV of the edge, that vertical distance falls to about 0.52 eV.", "The gap of these bands, 0.32 eV, is well under HSE06's, 1.39, so their edges may be other states than the real ones, or have other shapes.", "The magnetic cell is twice as large as the crystal's primitive cell. That folds the bands, so the next band can be the same one, brought from another wavevector.", "The remaining notes are on the crystal's structure and ground state.", "Without a U, the gap in r²SCAN of a compound with moments on an open d shell can be several times too narrow.", "The ground state leaves out spin–orbit coupling, which is strong on Ru, and can change or remove the moments, and with them the order and any gap."]}, "run_times": {"this_property": ["r²SCAN single point with band energies, 7 runs (24 atoms, 108 k-points, spin-polarised): from 11 s (bands at 1 k-point) to 3.1 min (bands at 320 k-points) on 16 vCPUs, summing to 10 min.", "BoltzTraP2, band interpolation and Boltzmann transport (24 atoms, 10 bands, 819 irreducible k-points): 24 s on 4 vCPUs (AMD EPYC).", "Together these used 2.7 vCPU-hours."]}}